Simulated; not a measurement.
{"formula": "AlVO3", "space_group": "P2_1/m", "property": "magnetocrystalline anisotropy and orbital moments", "method": {"name": "r²SCAN with spin–orbit coupling, in the projected form, by second variation", "program": "dft", "known_error": "Our tests hardly cover such a crystal, and so don't give its error. r²SCAN has no unique form for spins that can tilt. On 60 random magnets with small cells, in the DFT code but with older PAW data and coarser k-meshes, the spin–orbit part in its multicollinear form, which we trust less, differed from the projected form's by a median of 21%, and had the other sign for 6. In the projected form, second variation came within 10% of self-consistent runs for 56 of the 58 of those that had both."}, "notes": ["These values belong to the calculated collinear order, which may well not be the real one, and another order would have others.", "Spin–orbit coupling is added to the collinear state by second variation. In r²SCAN the spin moments within atomic spheres are V ±1.52 μB. This calculation leaves out the U, so its moments and gap differ from the ground state's. Without spin–orbit coupling, and on a rough k-mesh, the gap is about 1.5 eV.", "The anisotropy is for 0 K, and includes the dipolar energy. We haven't tested the orbital moments against measurements.", "The remaining notes are on the crystal's structure and ground state.", "In our tests on oxides, the gap in r²SCAN with a U missed measured ones by 0.5 eV on average, and was about as often too wide as too narrow.", "r²SCAN+U can choose the wrong magnetic order, or give one to a crystal that really has none."], "caution": "Some of these results are doubtful; see the notes after them.", "structure": {"cell": {"a": 5.028, "b": 3.107, "c": 7.105, "beta": 103.34}, "sites": [["Al", "2e", 0.1394, 0.25, 0.153], ["V", "2e", 0.2806, 0.25, 0.5867], ["O", "2e", 0.4559, 0.25, 0.3548], ["O", "2e", 0.8037, 0.25, 0.9485], ["O", "2e", 0.9592, 0.25, 0.3497]], "relaxed_in": "r²SCAN+U (U = 1 eV on V)", "starting_structure": "a calculated one from the Alexandria database"}, "values": {"anisotropy_constant_MJ_per_m3": 0.078, "anisotropy_energy_meV_per_magnetic_atom": 0.026, "easy_axis": "[1 0 0.01]", "hard_axis": "[0.09 1 0.30]", "direction_is_clear_of_the_known_error": false, "orbital_moments_μB": {"spins along [1 0 0.01]": {"V": -0.034}, "spins along [−0.20 1 −0.68]": {"V": -0.024}}}, "ground_state": {"method": "r²SCAN+U", "program": "dft", "energy_above_hull_meV_per_atom": 94, "magnetic_order": "antiferromagnetic"}, "notes_on_the_results": {"notes": ["In the calculated order, spins are opposed in all of the V–V pairs at 3.11 Å and in half at 3.17 Å. The real crystal's pattern can be another.", "These values may be far off, even in sign, since it is an insulator whose V has 2 of one spin's d orbitals, and none of the other's, over 80% full.", "The easiest direction comes out as [1 0 0.01]. Spins along [−0.20 1 −0.68] cost 0.0261 meV per magnetic atom more, and along [0.09 1 0.30], the hardest, 0.0490. The barrier between the first two is K = 0.078 MJ/m³. K is less than semilocal functionals usually miss by in an insulator, so which direction is easier isn't settled. The order has less symmetry than the crystal, and these directions are for one of its domains.", "In meV per magnetic atom, the energy along [−0.20 1 −0.68] less that along [1 0 0.01] is made of +0.0235 from spin–orbit coupling in second variation and +0.0027 from the dipolar fields between the atoms (without a sample's shape). Half the change in each element's spin–orbit energy is Al +0.0001, V +0.0258, O −0.0023. That splits what two elements cause together equally between them, and would add up to the first part if second order were exact.", "Orbital moments are means over a site's atoms, projected on orthogonalised (Löwdin) atomic orbitals, in second variation, and positive where parallel to the atom's spin.", "The dipolar part is summed over the spin density of the run without spin–orbit coupling. It leaves out each atom's field on itself, taking an atom to be all the points that lie nearest to it. With touching spheres as the atoms, it would be +0.0000 meV per magnetic atom, in place of +0.0027.", "In its projected form, r²SCAN sees the spin density only along the direction that is being tested, so a tilt of the spins away from that direction has no exchange field.", "The finest k-mesh has 320 points, with a smearing of 0.05 eV. The directions are compared by their free energies at that smearing. The PAW data and the cutoff, of 594 eV, are the defaults of the DFT code.", "The remaining notes are on the crystal's structure and ground state.", "Another structure of this formula, one from the Materials Project in space group R-3, lies 71 meV per atom below the crystal."]}, "run_times": {"this_property": ["r²SCAN single point (20 atoms, 40 k-points, spin-polarised): 22 s on 4 vCPUs (Intel Xeon).", "NumPy and SciPy, dipolar sum over the spin density: 11 s on 4 vCPUs (Intel Xeon).", "r²SCAN single point with force-theorem magnetic anisotropy, continued from the converged state, 2 runs (20 atoms, 40 k-points, spin-polarised): 72 s and 4.5 min (320-point k-mesh for the non-self-consistent bands) on 4 vCPUs (Intel Xeon).", "Together these used 25 vCPU-minutes."]}}